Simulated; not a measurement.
{"formula": "La11Ir4In9", "space_group": "Cmmm", "property": "electric field gradients and quadrupole couplings", "method": {"name": "r²SCAN", "program": "dft", "known_error": "These runs use's own PAW data, which differ from the ground state's."}, "notes": ["The gradients are for atoms at rest. Vzz is the tensor's principal value of largest size. A coupling is the size of eQVzz/h, for the isotope's tabulated quadrupole moment Q (Stone, IAEA, INDC(NDS)-0833, 2021). A site's number counts its element's sites in the structure's order.", "Spin–orbit coupling is left out, which can move the gradients at and beside Ir and In. In our tests it moved some heavy elements' by next to nothing, and Bi's in Bi₂Se₃ by over half."], "caution": "Some of these results are doubtful; see the notes after them.", "structure": {"cell": {"a": 15.131, "b": 22.495, "c": 3.937}, "sites": [["La", "2a", 0, 0, 0], ["La", "4g", 0.3138, 0, 0], ["La", "4i", 0, 0.1628, 0], ["La", "4i", 0, 0.3761, 0], ["La", "8p", 0.2481, 0.1693, 0], ["Ir", "8q", 0.1579, 0.3964, 0.5], ["In", "2c", 0.5, 0, 0.5], ["In", "8q", 0.0997, 0.2658, 0.5], ["In", "8q", 0.1503, 0.0685, 0.5]], "relaxed_in": "r²SCAN", "starting_structure": "a calculated one from the Alexandria database"}, "values": {"sites": {"La1": {"Vzz_1e21_V_per_m2": 15.5, "asymmetry": 0.01, "isotope": "139La", "quadrupole_coupling_size_MHz": 77.3, "highest_NQR_line_MHz": 16.6}, "La2": {"Vzz_1e21_V_per_m2": -6.79, "asymmetry": 0.96, "isotope": "139La", "quadrupole_coupling_size_MHz": 33.8, "highest_NQR_line_MHz": 6.53}, "La3": {"Vzz_1e21_V_per_m2": 6.87, "asymmetry": 0.62, "isotope": "139La", "quadrupole_coupling_size_MHz": 34.2, "highest_NQR_line_MHz": 7.04}, "La4": {"Vzz_1e21_V_per_m2": 7.71, "asymmetry": 0.67, "isotope": "139La", "quadrupole_coupling_size_MHz": 38.4, "highest_NQR_line_MHz": 7.84}, "La5": {"Vzz_1e21_V_per_m2": -8.38, "asymmetry": 0.47, "isotope": "139La", "quadrupole_coupling_size_MHz": 41.7, "highest_NQR_line_MHz": 8.75}, "Ir": {"Vzz_1e21_V_per_m2": 37.9, "asymmetry": 0.54, "Vzz_axis": "along c", "isotope": "191Ir", "quadrupole_coupling_size_MHz": 747, "highest_NQR_line_MHz": 391}, "In1": {"Vzz_1e21_V_per_m2": -2.53, "asymmetry": 0.02, "isotope": "115In", "quadrupole_coupling_size_MHz": 47.3, "highest_NQR_line_MHz": 7.88}, "In2": {"Vzz_1e21_V_per_m2": 6.93, "asymmetry": 0.26, "isotope": "115In", "quadrupole_coupling_size_MHz": 129, "highest_NQR_line_MHz": 21.4}, "In3": {"Vzz_1e21_V_per_m2": 6.76, "asymmetry": 0.56, "isotope": "115In", "quadrupole_coupling_size_MHz": 126, "highest_NQR_line_MHz": 20.5}}}, "ground_state": {"method": "r²SCAN", "program": "dft", "energy_above_hull_meV_per_atom": 0, "magnetic_order": "none"}, "notes_on_the_results": {"notes": ["By Löwdin's projections in the DFT code, Ir's d orbitals hold 8.09 electrons, and dxy + dx²−y² − (dxz + dyz)/2 − dz² is +0.01, with z along the axis of Vzz. These counts move charge from anions to cations, so they compare only between sites with like neighbours, and to about 0.03 electron. A positive imbalance makes Vzz more positive, but uneven p orbitals, which aren't counted, often outweigh it.", "The gradient at Ir is less sure than the known error says.", "At La1, La2, La3, La4, La5, In1, In2 and In3, a coarser mesh of k-points may change the gradient by up to a quarter, or by 0.04 × 10²¹ V/m² where it is small.", "Where the asymmetry is near 1, Vzz's sign and axis say little."]}, "run_times": {"this_property": ["r²SCAN single point with electric field gradients (24 atoms, 264 k-points): 3.9 min on 4 vCPUs (Intel Xeon).", "r²SCAN single point with electric field gradients on a coarser k-mesh as a check (24 atoms, 168 k-points): 2.7 min on 4 vCPUs (Intel Xeon).", "r²SCAN single point (24 atoms, 168 k-points): 90 s on 16 vCPUs (Intel Xeon).", "Together these used 50 vCPU-minutes."]}}